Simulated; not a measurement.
{"formula": "C8H9F8N4NiSb", "space_group": "P4/nmm", "property": "electric field gradients and quadrupole couplings", "method": {"name": "r²SCAN+rVV10", "program": "our DFT code", "known_error": "In our tests on 74 crystals, none a known magnet or with a U, 83 quadrupole couplings lay typically 10% from the measured ones, but small ones can be far off, and in four salts with nearly degenerate d orbitals Fe's Mössbauer splittings were mostly 1.6 to 3 times too large."}, "notes": ["The gradients are for atoms at rest. Vzz is the tensor's principal value of largest size. A coupling is the size of eQVzz/h, for the isotope's tabulated quadrupole moment Q (Stone, IAEA, INDC(NDS)-0833, 2021). A site's number counts its element's sites in the structure's order.", "Spin–orbit coupling is left out, which can move the gradients at and beside Sb. In our tests it moved some heavy elements' by next to nothing, and Bi's in Bi₂Se₃ by over half.", "The gradient at Ni is less sure than the known error says. In our repeats of gradients over 0.3 × 10²¹ V/m² that passed our other checks, our DFT code's and VASP's sizes differed by over a quarter at 17 of 48 sites of Ni and 12 of 44 of Ir, against 4% of all others.", "The gradients are those of the magnetic state, whose order, uneven filling of the orbitals or slight distortion can give a site a gradient or an asymmetry that the structure's symmetry forbids. Where it makes a site's atoms differ, the largest is given. An NQR line leaves out the hyperfine field of that order, which would split it.", "Our tests had no ²H, and no ¹⁴N in a molecule. Where water or a CH₃, NH₃ or NH₄ group turns, a measured coupling is an average, and can be far smaller.", "The remaining notes are on the crystal's structure and ground state.", "Without a U, the gap in r²SCAN+rVV10 of a compound with moments on an open d shell can be several times too narrow.", "r²SCAN+rVV10 can choose the wrong magnetic order, or give one to a crystal that really has none."], "caution": "Some of these results are doubtful; see the notes after them.", "structure": {"origin_choice": 2, "cell": {"a": 9.774, "c": 6.394}, "sites": [["Ni", "2a", 0.75, 0.25, 0], ["Sb", "2c", 0.25, 0.25, 0.4042], ["C", "16k", 0.0254, 0.5747, 0.1702], ["N", "8g", 0.1003, 0.8997, 0], ["H", "2b", 0.75, 0.25, 0.5], ["H", "16k", 0.0463, 0.6338, 0.3092], ["F", "2c", 0.25, 0.25, 0.1102], ["F", "2c", 0.25, 0.25, 0.699], ["F", "4f", 0.75, 0.25, 0.3227], ["F", "8i", 0.25, 0.0554, 0.4073]], "relaxed_in": "r²SCAN+rVV10", "starting_structure": "a measured one from the Crystallography Open Database"}, "values": {"sites": {"Ni": {"Vzz_1e21_V_per_m2": 9.38, "asymmetry": 0.0, "isotope": "61Ni", "quadrupole_coupling_size_MHz": 36.7, "highest_NQR_line_MHz": 18.4}, "Sb": {"Vzz_1e21_V_per_m2": -4.15, "asymmetry": 0.0, "Vzz_axis": "along c (towards a neighbouring F)", "isotope": "121Sb", "quadrupole_coupling_size_MHz": 54.5, "highest_NQR_line_MHz": 16.4}, "C": {"Vzz_1e21_V_per_m2": 3.1, "asymmetry": 0.88}, "N": {"Vzz_1e21_V_per_m2": -7.28, "asymmetry": 0.44, "isotope": "14N", "quadrupole_coupling_size_MHz": 3.6, "highest_NQR_line_MHz": 3.1}, "H1": {"Vzz_1e21_V_per_m2": 1.01, "asymmetry": 0.0, "isotope": "2H", "quadrupole_coupling_size_MHz": 0.07, "highest_NQR_line_MHz": 0.052}, "H2": {"Vzz_1e21_V_per_m2": 2.79, "asymmetry": 0.07, "isotope": "2H", "quadrupole_coupling_size_MHz": 0.193, "highest_NQR_line_MHz": 0.148}, "F1": {"Vzz_1e21_V_per_m2": 15.2, "asymmetry": 0.0}, "F2": {"Vzz_1e21_V_per_m2": 14.9, "asymmetry": 0.0}, "F3": {"Vzz_1e21_V_per_m2": 16.0, "asymmetry": 0.09}, "F4": {"Vzz_1e21_V_per_m2": 14.6, "asymmetry": 0.02}}}, "ground_state": {"method": "r²SCAN+rVV10", "program": "our DFT code", "energy_above_hull_meV_per_atom": 199, "magnetic_order": "antiferromagnetic"}, "notes_on_the_results": {"notes": ["By Löwdin's projections, Sb's p orbital along the axis of Vzz holds 0.49 electrons, and the two across it 0.49 each on average. These counts move charge from anions to cations, so they compare only between sites with like neighbours, and to about 0.03 electron. In our tests an imbalance of under 0.2 electron followed the gradient poorly.", "Where the asymmetry is near 1, Vzz's sign and axis say little."]}, "run_times": {"this_property": ["Our DFT code, r²SCAN+rVV10 single point with electric field gradients (124 atoms, 36 k-points, spin-polarised): 1.8 min on 16 vCPUs (AMD EPYC).", "Our DFT code, r²SCAN+rVV10 single point (124 atoms, 36 k-points, spin-polarised): 2.8 min on 16 vCPUs (AMD EPYC).", "Together these used 73 vCPU-minutes."]}}